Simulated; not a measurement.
{"formula": "CdRhTeO6", "space_group": "P-31c", "property": "a calculation that gave no result", "of": {"calculation": "magnetocrystalline anisotropy", "settings": {"functional": "r2SCAN", "self-consistent": false}}, "method": {"name": "magnetocrystalline anisotropy, for the crystal as relaxed in r²SCAN", "program": "dft"}, "notes": ["The remaining notes are on the crystal's structure and ground state.", "The magnetic orders were compared without spin–orbit coupling, which is strong on Rh, and can change which is lowest.", "r²SCAN can choose the wrong magnetic order, or give one to a crystal that really has none."], "caution": "The crystal's structure or ground state is in some doubt; see the notes after the results.", "structure": {"cell": {"a": 5.18, "c": 9.615}, "sites": [["Cd", "2b", 0, 0, 0], ["Rh", "2c", "1/3", "2/3", 0.25], ["Te", "2d", "2/3", "1/3", 0.25], ["O", "12i", 0.0063, 0.3678, 0.6393]], "relaxed_in": "r²SCAN", "starting_structure": "a calculated one from the Alexandria database"}, "ground_state": {"method": "r²SCAN", "program": "dft", "energy_above_hull_meV_per_atom": 19, "magnetic_order": "ferromagnetic"}, "notes_on_the_results": {"notes": ["The anisotropy is not settled, since second variation couldn't be solved, and self-consistent runs alone aren't made for an order of so low a symmetry. The finest k-mesh has 75 points, with a smearing of 0.05 eV.", "The remaining notes are on the crystal's structure and ground state.", "A distortion to a lower symmetry strains the crystal by up to 1.0% and shifts atoms by up to 0.05 Å, which is averaged out in the structure that is given.", "Without a U, the gap in r²SCAN of a compound with moments on an open d shell can be several times too narrow."]}, "run_times": {"this_calculation": ["r²SCAN single point with force-theorem magnetic anisotropy, stopped by an error (18 atoms, 75 k-points, spin-polarised): 39 s on 16 vCPUs (Intel Xeon).", "r²SCAN single point (18 atoms, 75 k-points, spin-polarised): 36 s on 16 vCPUs (Intel Xeon).", "pymatgen, Ewald sums of magnetic dipoles: 1 s on 4 vCPUs (AMD EPYC).", "Together these used 20 vCPU-minutes."]}}